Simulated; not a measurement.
{"material": "amorphous SiO₂/largely crystalline HfO₂ with an oxide layer of 75% Sr and 25% Mo", "family": "dipole layers between amorphous silica and largely crystalline hafnia", "design": {"dopant": "Sr", "codopant": "Mo", "share": 25}, "added_cations_1e14_per_cm2": {"Mo": 1.81, "Sr": 5.44}, "method": "Learned potentials made this structure. NEP89 quenched the two films, and PET-MAD relaxed them, and then, with every mass set to 25 u, melted the middle of the stack at 5000 K, held it at 3200 K for 4.5 ps, cooled it to 1400 K in 9 ps and then to 100 K, and relaxed it. r²SCAN at 500 eV (PAW, Γ point, dipole correction) then relaxed it for up to 12 steps, towards 0.12 eV/Å. Atoms tagged 0 stayed where the potentials put them, and those tagged 2 moved as one body. The undoped stacks' and crystalline oxides' values were calculated beforehand in the DFT code, with the same PAW files. A threshold shift is the vacuum step of a blank, which is the same stack with a layer of HfO₂, less this stack's.", "check_against_measurements": "This method missed its check: for six elements, differences between mean shifts were 0.32 V off, where 0.25 was allowed and predicting no change gives 0.44. That supports a large change's direction, and not its size. The other quantities are unchecked. No measured shift was compared for Mo. Measured with Sr alone, in other stacks: the most negative of five caps of unknown dose (Kirsch et al., Applied Physics Letters, 2008), whose shifts were 0.25 to 0.6 V in size (Sivasubramani et al., VLSI Symposium 2007).", "limits": "There is no silicon channel, gate metal or fixed charge, and the layer was put at the interface by hand. The potentials have no explicit long-range electrostatics. PET-MAD's energies favour large dipoles more than r²SCAN's do, so it probably exaggerates differences between layers. The slab's free faces can set its gap. The melt's height is fixed by an assumed volume for each oxide, which the added thickness mostly repeats.", "note": "This is one small glass. Its step scatters from glass to glass by 0.6 to 1.2 V, depending on the layer, so only the mean of many is a prediction. A state's shares are as the DFT code divides it among the atoms, and another division would give other shares.", "zero_of_the_shifts": "The blank only adds HfO₂ to HfO₂, which should shift nothing, yet its vacuum step lies 0.26 ± 0.05 V from that of the stack with no layer, for an unknown cause. So the zero of these shifts is unsure by about that much, and those from the blank were mostly more negative than the measured ones.", "threshold_shift_of_all_cells_V": {"mean": -0.851, "standard_error": 0.081, "cells": 127, "mean_from_the_stack_with_no_layer": -0.588}, "r2SCAN": {"vacuum_step_hafnia_less_silica_eV": -2.846, "slab_gap_eV": 1.415, "highest_filled_state_shares": {"O": 0.94, "Si": 0.05, "Hf": 0.0, "Sr": 0.01, "Mo": 0.0}, "lowest_empty_state_shares": {"O": 0.38, "Si": 0.01, "Hf": 0.01, "Sr": 0.03, "Mo": 0.58}, "threshold_shift_V": 1.006, "largest_force_left_eV_per_angstrom": 0.113, "dopants": {"Mo": {"effective_coordination_number": 4.39, "oxygen_bond_angstrom": 1.817, "share_of_its_oxygens_on_Si": 0.5, "share_of_its_oxygens_on_Hf": 0.1}, "Sr": {"effective_coordination_number": 5.06, "oxygen_bond_angstrom": 2.489, "share_of_its_oxygens_on_Si": 0.56, "share_of_its_oxygens_on_Hf": 0.32}}, "Si_O_Si_bridges": 43, "oxygens_on_one_Si": 11, "O_O_bonds": 0}, "structure_from_the_learned_potentials": {"cell_angstrom": [10.5, 10.5, 30.0], "elements": "O Si O Si O O Si Si O Si O Si O O O O Si O O O O Si Si O O O Si O O O O O Si O O O O Si O O O O Si O O Si Si Si O O O Si O O Si O O O O O O Si Si O O O O O Si Si Si Si O Hf O O Hf O O O Hf Hf O O O Hf O Hf O Hf O O Hf O O O O Hf O O O O O Hf Hf O O Hf Hf O O Hf Hf O Hf O O Hf O O O O O O O O Hf O Hf O Hf O O O O O O Hf O O O Hf Hf Hf O Sr Sr O O O Sr O O O O O Mo Sr O Sr O Mo Sr O", "tags": "00111000011111000101011110011001010101110110101111110011011000000000001111222222211212111121222212111111212122222222212111122221112212121111211111111111111111111111", "positions_angstrom": [[10.264, 2.8, 5.641], [2.263, 7.018, 7.185], [3.449, 5.732, 15.142], [8.811, 2.099, 14.496], [4.338, 7.437, 10.92], [3.798, 2.827, 8.43], [10.419, 5.594, 7.681], [8.931, 3.667, 6.15], [3.517, 6.931, 6.182], [5.218, 8.636, 11.538], [6.854, 0.672, 10.714], [3.684, 3.16, 9.985], [8.709, 4.529, 11.687], [6.525, 8.682, 10.618], [2.628, 7.058, 8.766], [5.298, 7.05, 8.006], [6.586, 6.3, 8.598], [2.645, 1.748, 12.852], [7.691, 7.498, 8.663], [8.738, 6.893, 10.798], [1.378, 5.684, 7.002], [1.546, 1.885, 11.655], [5.447, 0.999, 11.462], [9.14, 2.47, 10.155], [0.865, 0.458, 11.244], [4.754, 1.205, 6.489], [3.985, 2.627, 6.826], [8.513, 9.582, 9.259], [2.221, 2.539, 10.38], [5.816, 10.239, 8.459], [1.142, 0.468, 6.271], [4.576, 10.113, 11.509], [9.658, 3.0, 8.711], [8.794, 3.643, 15.094], [2.437, 2.69, 6.277], [3.835, 1.0, 15.11], [10.167, 6.987, 8.457], [7.683, 5.756, 11.235], [3.916, 4.618, 10.471], [5.394, 1.47, 13.036], [7.506, 3.908, 5.363], [2.347, 8.897, 10.65], [6.973, 9.922, 9.624], [3.308, 9.922, 7.581], [0.355, 2.932, 12.122], [5.055, 7.336, 6.419], [0.99, 9.659, 10.252], [9.105, 7.92, 9.451], [6.616, 5.533, 10.057], [8.548, 2.153, 12.877], [10.333, 8.557, 10.513], [3.453, 4.189, 15.513], [1.452, 8.335, 6.677], [1.031, 9.946, 8.678], [2.78, 7.349, 10.359], [4.775, 2.172, 10.664], [5.306, 8.948, 6.195], [2.08, 6.393, 11.42], [6.887, 6.144, 12.58], [5.923, 6.235, 5.553], [10.247, 4.506, 8.863], [1.723, 9.815, 7.256], [6.281, 4.722, 6.125], [6.855, 5.044, 7.614], [4.933, 3.802, 6.197], [8.547, 2.899, 7.532], [9.44, 5.187, 6.459], [0.447, 2.175, 8.126], [0.943, 2.064, 6.556], [4.836, 10.209, 7.154], [3.982, 1.865, 13.785], [9.282, 2.997, 11.684], [0.509, 5.258, 20.936], [9.275, 1.455, 20.53], [0.54, 6.369, 24.573], [0.534, 8.81, 24.635], [9.289, 2.422, 24.212], [2.285, 6.418, 22.615], [4.035, 6.368, 24.572], [2.286, 1.17, 22.631], [2.285, 7.664, 24.204], [4.036, 3.928, 19.03], [2.157, 2.641, 18.765], [9.286, 9.143, 22.822], [5.937, 8.066, 18.913], [5.788, 2.422, 24.212], [9.203, 5.309, 19.06], [5.77, 1.468, 20.509], [7.504, 0.05, 21.026], [2.294, 6.449, 20.531], [5.783, 6.422, 22.614], [0.514, 9.594, 17.106], [0.538, 5.005, 23.096], [2.286, 3.888, 22.815], [7.537, 8.811, 24.637], [0.537, 3.567, 24.631], [2.007, 3.335, 15.501], [9.286, 7.666, 24.205], [5.766, 5.348, 18.887], [4.117, 0.05, 20.938], [6.819, 8.72, 15.443], [2.294, 5.218, 18.966], [0.448, 0.031, 20.896], [9.321, 6.699, 20.434], [4.036, 10.257, 23.113], [3.824, 7.708, 20.169], [9.289, 6.418, 22.618], [2.252, 1.355, 20.466], [7.538, 10.258, 23.115], [5.788, 3.893, 22.817], [7.538, 1.125, 24.59], [2.287, 2.42, 24.213], [0.536, 10.257, 23.113], [9.29, 3.888, 22.813], [7.54, 5.005, 23.094], [0.54, 1.123, 24.589], [4.035, 8.809, 24.633], [7.534, 3.99, 19.384], [4.038, 1.123, 24.588], [9.22, 2.836, 18.975], [4.086, 5.245, 20.918], [0.371, 5.282, 14.483], [7.544, 7.77, 20.863], [5.788, 9.147, 22.825], [7.54, 3.567, 24.627], [5.787, 1.174, 22.631], [5.786, 7.665, 24.204], [6.562, 6.135, 15.166], [7.523, 9.244, 19.493], [9.093, 0.113, 18.992], [4.036, 5.004, 23.096], [2.286, 9.143, 22.822], [7.448, 5.275, 20.948], [9.287, 1.169, 22.632], [4.053, 9.257, 17.191], [7.535, 6.37, 24.568], [0.742, 7.715, 20.15], [0.29, 9.412, 19.024], [3.981, 2.534, 20.558], [5.921, 0.12, 18.928], [4.036, 3.566, 24.629], [0.486, 3.973, 19.237], [4.213, 9.404, 19.1], [5.76, 6.626, 20.451], [4.098, 3.932, 16.983], [5.782, 0.343, 16.201], [0.041, 6.646, 12.342], [7.521, 2.581, 20.844], [5.882, 2.828, 18.911], [2.285, 10.343, 19.069], [9.23, 9.504, 15.613], [10.43, 1.896, 14.926], [8.748, 7.708, 13.928], [7.94, 0.995, 15.226], [0.545, 2.556, 20.725], [0.164, 4.292, 17.126], [6.991, 7.449, 14.131], [2.08, 0.895, 16.685], [4.208, 3.447, 14.224], [4.863, 6.873, 16.802], [9.11, 8.113, 18.88], [0.176, 3.872, 15.438], [4.212, 5.505, 12.555], [5.552, 8.25, 13.112]]}, "structure_after_r2SCAN": {"cell_angstrom": [10.5, 10.5, 30.0], "elements": "O Si O Si O O Si Si O Si O Si O O O O Si O O O O Si Si O O O Si O O O O O Si O O O O Si O O O O Si O O Si Si Si O O O Si O O Si O O O O O O Si Si O O O O O Si Si Si Si O Hf O O Hf O O O Hf Hf O O O Hf O Hf O Hf O O Hf O O O O Hf O O O O O Hf Hf O O Hf Hf O O Hf Hf O Hf O O Hf O O O O O O O O Hf O Hf O Hf O O O O O O Hf O O O Hf Hf Hf O Sr Sr O O O Sr O O O O O Mo Sr O Sr O Mo Sr O", "tags": "00111000011111000101011110011001010101110110101111110011011000000000001111222222211212111121222212111111212122222222212111122221112212121111211111111111111111111111", "positions_angstrom": [[10.264, 2.8, 5.641], [2.263, 7.018, 7.185], [3.086, 5.788, 14.926], [8.638, 1.956, 14.396], [4.318, 7.432, 10.873], [3.798, 2.827, 8.43], [10.419, 5.594, 7.681], [8.931, 3.667, 6.15], [3.517, 6.931, 6.182], [5.188, 8.601, 11.543], [6.786, 0.671, 10.739], [3.618, 3.14, 9.974], [8.641, 4.478, 11.671], [6.506, 8.684, 10.648], [2.628, 7.058, 8.766], [5.298, 7.05, 8.006], [6.586, 6.3, 8.598], [2.559, 1.744, 12.793], [7.691, 7.498, 8.663], [8.701, 6.874, 10.811], [1.378, 5.684, 7.002], [1.462, 1.893, 11.605], [5.376, 0.977, 11.486], [9.109, 2.433, 10.122], [0.804, 0.456, 11.218], [4.754, 1.205, 6.489], [3.985, 2.627, 6.826], [8.49, 9.583, 9.299], [2.119, 2.58, 10.34], [5.816, 10.239, 8.459], [1.142, 0.468, 6.271], [4.547, 10.073, 11.605], [9.658, 3.0, 8.711], [8.545, 3.506, 14.979], [2.437, 2.69, 6.277], [3.66, 1.074, 15.07], [10.167, 6.987, 8.457], [7.652, 5.719, 11.213], [3.895, 4.581, 10.474], [5.305, 1.51, 13.055], [7.506, 3.908, 5.363], [2.323, 8.905, 10.66], [6.948, 9.924, 9.641], [3.308, 9.922, 7.581], [0.266, 2.908, 12.125], [5.055, 7.336, 6.419], [0.963, 9.652, 10.242], [9.093, 7.914, 9.45], [6.582, 5.526, 10.042], [8.446, 2.049, 12.776], [10.314, 8.544, 10.517], [3.136, 4.26, 15.357], [1.452, 8.335, 6.677], [1.031, 9.946, 8.678], [2.753, 7.359, 10.345], [4.63, 2.084, 10.676], [5.306, 8.948, 6.195], [2.059, 6.399, 11.406], [6.808, 6.056, 12.55], [5.923, 6.235, 5.553], [10.247, 4.506, 8.863], [1.723, 9.815, 7.256], [6.281, 4.722, 6.125], [6.855, 5.044, 7.614], [4.933, 3.802, 6.197], [8.547, 2.899, 7.532], [9.44, 5.187, 6.459], [0.447, 2.175, 8.126], [0.943, 2.064, 6.556], [4.836, 10.209, 7.154], [3.862, 1.917, 13.739], [9.204, 2.948, 11.649], [0.101, 5.352, 20.748], [8.877, 1.544, 20.326], [0.128, 6.473, 24.378], [0.123, 8.915, 24.439], [8.877, 2.527, 24.016], [1.874, 6.522, 22.419], [3.623, 6.472, 24.376], [1.875, 1.275, 22.435], [1.874, 7.768, 24.008], [3.627, 4.023, 18.878], [1.791, 2.742, 18.601], [8.874, 9.247, 22.626], [5.546, 8.157, 18.738], [5.376, 2.527, 24.017], [8.799, 5.4, 18.859], [5.372, 1.553, 20.31], [7.104, 0.144, 20.824], [1.892, 6.545, 20.343], [5.371, 6.526, 22.418], [0.255, 9.561, 16.977], [0.127, 5.11, 22.901], [1.874, 3.993, 22.62], [7.125, 8.915, 24.441], [0.125, 3.672, 24.436], [1.737, 3.347, 15.352], [8.874, 7.771, 24.009], [5.373, 5.45, 18.714], [3.729, 0.134, 20.748], [6.609, 8.519, 15.456], [1.889, 5.321, 18.788], [0.058, 0.125, 20.721], [8.92, 6.782, 20.231], [3.625, 10.361, 22.917], [3.416, 7.793, 19.957], [8.877, 6.523, 22.422], [1.867, 1.45, 20.278], [7.126, 10.363, 22.919], [5.376, 3.997, 22.622], [7.126, 1.23, 24.394], [1.875, 2.525, 24.017], [0.125, 10.362, 22.918], [8.878, 3.993, 22.618], [7.128, 5.109, 22.898], [0.128, 1.228, 24.394], [3.623, 8.913, 24.437], [7.129, 4.077, 19.193], [3.626, 1.227, 24.393], [8.818, 2.924, 18.787], [3.681, 5.342, 20.734], [0.076, 5.247, 14.346], [7.15, 7.868, 20.673], [5.376, 9.251, 22.63], [7.128, 3.672, 24.432], [5.375, 1.279, 22.435], [5.374, 7.769, 24.008], [6.245, 5.94, 15.114], [7.138, 9.327, 19.294], [8.73, 0.195, 18.796], [3.624, 5.109, 22.9], [1.874, 9.248, 22.626], [7.051, 5.372, 20.753], [8.876, 1.274, 22.436], [3.664, 9.285, 16.992], [7.123, 6.474, 24.372], [0.347, 7.802, 19.982], [-0.075, 9.487, 18.866], [3.587, 2.624, 20.406], [5.526, 0.208, 18.718], [3.624, 3.67, 24.433], [0.096, 4.058, 19.048], [3.824, 9.486, 18.886], [5.362, 6.725, 20.258], [3.739, 4.121, 16.856], [5.573, 0.199, 15.967], [0.021, 6.664, 12.308], [7.123, 2.675, 20.65], [5.465, 2.924, 18.747], [1.912, 10.448, 18.892], [8.979, 9.312, 15.549], [10.239, 1.827, 14.872], [8.596, 7.478, 14.01], [7.766, 0.826, 15.08], [0.146, 2.64, 20.532], [-0.145, 4.349, 16.974], [6.831, 7.239, 14.129], [1.774, 0.89, 16.445], [4.021, 3.501, 14.169], [4.501, 6.898, 16.609], [8.727, 8.194, 18.693], [-0.103, 3.848, 15.305], [4.151, 5.514, 12.507], [5.464, 8.142, 13.11]]}, "run_times": ["melt and quench of 2 cells with the learned potential PET-MAD, 64 runs (164 atoms): 2,013 to 4,847 s each on 4 vCPUs (AMD EPYC, Intel Xeon).", "r²SCAN relaxation, 128 runs (164 atoms): 104 to 1,006 s each on 16 vCPUs (AMD EPYC, Intel Xeon).", "HSE06 single point, 4 runs (164 atoms): 482 to 941 s each on 16 vCPUs (AMD EPYC, Intel Xeon)."]}